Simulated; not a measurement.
{"formula": "LuVO4", "space_group": "I4_1/amd", "property": "relaxed structure and ground state", "method": {"name": "r²SCAN+rVV10", "program": "dft", "in_general": "The crystal is relaxed with density functional theory in a plane-wave PAW code, using r²SCAN+rVV10, with spin. That is r²SCAN, a meta-GGA functional, with the nonlocal rVV10 term for dispersion forces. DFT starts from a learned potential's guess (PET-MAD or PET-OMat) where that lies near the starting structure, and from the starting structure too where the guess goes far. A few collinear magnetic orders are tried wherever a moment survives, and the relaxation keeps the starting symmetry unless such an order lowers it. All this is at 0 K, for perfectly ordered crystals, without zero-point energy, spin–orbit coupling or a Hubbard U."}, "values": {"volume_Å3_per_atom": 12.63, "density_g_per_cm3": 6.35, "formation_energy_eV_per_atom": -3.29, "cohesive_energy_eV_per_atom": 6.78, "band_gap_eV": 3.32, "least_direct_gap_eV": 3.32, "magnetic_order": "none"}, "structure": {"origin_choice": 2, "cell": {"a": 6.991, "c": 6.203}, "sites": [["Lu", "4a", 0, 0.75, 0.125], ["V", "4b", 0, 0.25, 0.375], ["O", "16h", 0, 0.0626, 0.1994]], "relaxed_in": "r²SCAN+rVV10", "starting_structure": "a measured one from the Crystallography Open Database", "before_relaxation": {"space_group": "I4_1/amd", "origin_choice": 2, "cell": {"a": 7.023, "c": 6.23}, "sites": [["Lu", "4a", 0, 0.75, 0.125], ["V", "4b", 0, 0.25, 0.375], ["O", "16h", 0, 0.0638, 0.2039]]}}, "measured": ["Measured at 298 K: a = 7.023 Å and c = 6.230 Å (Patwe et al., American Mineralogist, 2009; COD 9013518). The relaxed volume is 1.3% smaller. In the measured cell, the relaxed fractional coordinates put every atom within 0.03 Å of its measured place."], "notes_on_the_results": {"notes": ["Relaxed LuVO₄: space group I4_1/amd, 12 atoms in the primitive cell, 12.63 Å³ per atom, 6.35 g/cm³", "Neighbours: Lu has 8 O (4 at 2.23 and 4 at 2.40 Å) [distorted LuO₈ triangular dodecahedron]. V has 4 O at 1.70 Å [VO₄ tetrahedron, angles 101 to 114°]. O has 1 V at 1.70 Å and 2 Lu at 2.23 and 2.40 Å. The shortest Lu–V distance is 3.10 Å, Lu–Lu 3.82 Å and V–V 3.82 Å.", "Formation energy: −3.290 eV per atom, from hcp Lu (space group P6_3/mmc, ferromagnetic in r²SCAN+rVV10, unlike the real metal; the moments lower it by about 25 meV per atom), bcc V (space group Im-3m) and O₂ molecules.", "Magnetism: no moments survive from a start with parallel spins.", "Band gap (r²SCAN+rVV10): 3.32 eV, direct, at Γ."]}, "run_times": {"this_calculation": ["r²SCAN+rVV10 single point, 2 runs (12 atoms): 6 s (4×4×4 k-mesh, spin-polarised) and 10 s (256 k-points) on 4 vCPUs.", "r²SCAN+rVV10 relaxation (12 atoms, 4×4×4 k-mesh, 7 steps): 6 s on 16 vCPUs (Intel Xeon).", "r²SCAN+rVV10 single point with band energies, 2 runs (12 atoms, 4×4×4 k-mesh): 10 s (bands at 60 k-points) and 19 s (bands at 4 k-points) on 4 vCPUs.", "Together these used 4.6 vCPU-minutes."]}}